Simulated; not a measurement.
{"material": "amorphous MgTiO₃ on Si", "family": "amorphous insulators on silicon, germanium and other cubic channels", "design": {"channel": "Si", "host": "Mg", "guest": "Ti", "share": 0.5, "nitrogen": 0}, "what": "one cell of amorphous MgTiO₃", "formula": "Mg23Ti23O69", "method": "Quenched from the melt with the learned potential PET-MAD, which also gave the vibrations, and relaxed with its cell in r²SCAN (our DFT code). The gap with vibrations is from one snapshot, so its difference from the gap at rest is noisy. A gap is at Γ. It passes over one filled level for every 20 anions, and up to as many empty ones that are spread over fewer than ten atoms. The optical permittivity is from r²SCAN in VASP.", "check_against_measurements": {"summary": "This method failed its check, against internal photoemission from one group on 12 channels and photoemission from seven groups on silicon. Between channels, a change in the insulator's conduction edge over the channel's valence edge was 0.68 eV off (root mean square), where 0.5 was allowed and predicting no change gives 0.70. A change of insulator was 0.69 eV off for electrons, against 0.64, and 0.87 for holes, against 0.92. Without silica, both were about twice as far off as predicting no change. Against internal photoemission, the conduction edges of insulators other than silica lay 0.5 eV too low on silicon, on average, and 0.5 eV too high on germanium. Barriers for holes were 0.7 eV too high on average, and Al₂O₃'s and HfO₂'s on silicon 0.9 to 2.3 eV too high. Nine of the alloy channels weren't compared, SiGe among them. The channel's gap, which the barrier for electrons subtracts, is unchecked, as are the density, the permittivity and the bonds.", "properties": {}}, "caveats": ["By our own rule, a cell is partly crystallised if its cations' strongest Bragg peak is over half a perfect crystal's. Glassy ones have 0.15 to 0.4 of it, and some lie between.", "The hybrid's gaps of these glasses can miss those of real films by about 2 eV either way. Silica's is 9.9 eV against a measured 8.9 (Afanas'ev and Stesmans, 2000)."], "quench_ps": 15.0, "partly_crystallised": false, "density_g_cm3": 3.506, "optical_permittivity_zz": 4.2, "gap_ev": {"r2scan": 3.41, "hse06": 4.656, "dielectric_dependent_pbe0": 5.309, "dielectric_dependent_pbe0_with_vibrations": 5.129}, "cations": {"Mg": {"anions_around": 5.348, "median_bond_angstrom": 2.061}, "Ti": {"anions_around": 5.609, "median_bond_angstrom": 1.936}}, "largest_force_left_ev_angstrom": 0.049, "structure_from_learned_potential": {"lattice_angstrom": [[10.971, 0.0, 0.0], [0.0, 10.971, 0.0], [0.0, 0.0, 10.971]], "sites_fractional": [["O", 0.883, 0.7784, 0.8692], ["Mg", 0.9744, 0.2632, 0.4654], ["O", 0.7858, 0.5754, 0.6653], ["O", 0.8614, 0.3719, 0.5582], ["Mg", 0.1846, 0.6397, 0.312], ["O", 0.5047, 0.2119, 0.7755], ["Ti", 0.1049, 0.9417, 0.2513], ["Ti", 0.4292, 0.6079, 0.8346], ["Ti", 0.7253, 0.6682, 0.5335], ["O", 0.3939, 0.4516, 0.4997], ["O", 0.4651, 0.2884, 0.3311], ["Mg", 0.0937, 0.3714, 0.2598], ["O", 0.4591, 0.0838, 0.1789], ["Ti", 0.8779, 0.1748, 0.9006], ["O", 0.7887, 0.1576, 0.4654], ["Ti", 0.6004, 0.3102, 0.8774], ["Mg", 0.6131, 0.0969, 0.083], ["Ti", 0.2637, 0.3456, 0.4416], ["O", 0.5333, 0.0735, 0.4458], ["Ti", 0.9761, 0.6493, 0.867], ["O", 0.5987, 0.278, 0.5451], ["O", 0.4147, 0.7912, 0.5687], ["O", 0.0239, 0.9592, 0.1069], ["O", 0.6017, 0.6097, 0.4411], ["O", 0.3469, 0.5684, 0.9655], ["Ti", 0.7462, 0.2304, 0.61], ["O", 0.6128, 0.6269, 0.9203], ["O", 0.6989, 0.9337, 0.0874], ["Ti", 0.5767, 0.0477, 0.813], ["O", 0.7031, 0.0751, 0.6715], ["O", 0.0621, 0.3678, 0.7135], ["Ti", 0.4472, 0.7274, 0.2192], ["O", 0.7137, 0.3763, 0.7672], ["O", 0.0117, 0.5928, 0.6891], ["O", 0.7014, 0.8267, 0.5893], ["O", 0.9973, 0.6178, 0.0401], ["O", 0.0762, 0.7924, 0.3144], ["Mg", 0.0059, 0.556, 0.4821], ["Ti", 0.3531, 0.9889, 0.0676], ["O", 0.9272, 0.2795, 0.2857], ["O", 0.2568, 0.4636, 0.2849], ["Mg", 0.9288, 0.8476, 0.4233], ["Mg", 0.3517, 0.2231, 0.2028], ["O", 0.0101, 0.0209, 0.3639], ["Mg", 0.1009, 0.0271, 0.9493], ["Mg", 0.4556, 0.1474, 0.6017], ["Ti", 0.9211, 0.6223, 0.1863], ["O", 0.8145, 0.4946, 0.144], ["O", 0.0633, 0.1594, 0.5794], ["O", 0.5622, 0.6359, 0.6842], ["O", 0.9592, 0.9172, 0.5986], ["Mg", 0.5274, 0.4623, 0.363], ["O", 0.2955, 0.2502, 0.5952], ["O", 0.8839, 0.5, 0.8699], ["Ti", 0.273, 0.8016, 0.4959], ["Mg", 0.3072, 0.919, 0.7786], ["O", 0.067, 0.2022, 0.8947], ["O", 0.7081, 0.1658, 0.2264], ["O", 0.3146, 0.5684, 0.7073], ["O", 0.6905, 0.1568, 0.9157], ["Mg", 0.3765, 0.3852, 0.6917], ["Mg", 0.8751, 0.8859, 0.0269], ["O", 0.173, 0.0473, 0.7413], ["Mg", 0.4165, 0.992, 0.3335], ["Mg", 0.2666, 0.7402, 0.9888], ["O", 0.3466, 0.7161, 0.3624], ["O", 0.4186, 0.7742, 0.8354], ["O", 0.1054, 0.3945, 0.4617], ["O", 0.4876, 0.0203, 0.9566], ["Ti", 0.9063, 0.4196, 0.713], ["O", 0.023, 0.5468, 0.2928], ["Ti", 0.6041, 0.2199, 0.3754], ["O", 0.6851, 0.3754, 0.3198], ["Ti", 0.1516, 0.2255, 0.7226], ["Mg", 0.5754, 0.8133, 0.9706], ["O", 0.2433, 0.1317, 0.0522], ["Ti", 0.7893, 0.3209, 0.201], ["O", 0.222, 0.2351, 0.3249], ["O", 0.8669, 0.2708, 0.0402], ["O", 0.8665, 0.6757, 0.448], ["Mg", 0.6309, 0.5374, 0.0864], ["O", 0.244, 0.9173, 0.951], ["Mg", 0.6855, 0.9856, 0.5032], ["Mg", 0.8214, 0.9082, 0.7392], ["O", 0.1953, 0.824, 0.6608], ["Mg", 0.4458, 0.6161, 0.5394], ["O", 0.9071, 0.0137, 0.8933], ["Mg", 0.5425, 0.8226, 0.692], ["O", 0.2661, 0.6634, 0.1522], ["O", 0.2734, 0.9507, 0.2216], ["O", 0.6533, 0.8945, 0.8255], ["O", 0.6172, 0.7058, 0.1555], ["Ti", 0.1689, 0.6572, 0.6875], ["O", 0.4749, 0.5426, 0.2004], ["O", 0.1134, 0.3842, 0.0751], ["Ti", 0.6651, 0.5451, 0.78], ["O", 0.4242, 0.8215, 0.0795], ["O", 0.5075, 0.449, 0.8059], ["O", 0.6184, 0.3633, 0.0314], ["O", 0.3485, 0.3436, 0.0699], ["Ti", 0.6909, 0.8435, 0.2257], ["O", 0.7735, 0.9262, 0.3543], ["O", 0.8739, 0.238, 0.7479], ["Mg", 0.8546, 0.0868, 0.3095], ["O", 0.2675, 0.3065, 0.8253], ["O", 0.4587, 0.9932, 0.702], ["Mg", 0.9503, 0.4293, 0.0178], ["O", 0.8477, 0.7704, 0.1803], ["O", 0.2352, 0.9625, 0.4717], ["O", 0.1673, 0.6534, 0.5085], ["Ti", 0.3248, 0.5003, 0.1365], ["O", 0.5324, 0.8564, 0.2989], ["Ti", 0.2105, 0.2819, 0.9829], ["Ti", 0.102, 0.9981, 0.5894], ["O", 0.1412, 0.6908, 0.8565]]}, "structure_after_r2scan": {"lattice_angstrom": [[10.678, 0.081, -0.048], [0.081, 11.317, 0.006], [-0.048, 0.006, 10.834]], "sites_fractional": [["O", 0.8847, 0.7835, 0.8732], ["Mg", 0.9812, 0.2632, 0.4517], ["O", 0.7813, 0.5497, 0.6476], ["O", 0.8557, 0.3512, 0.5546], ["Mg", 0.1865, 0.6422, 0.3118], ["O", 0.5047, 0.2065, 0.7753], ["Ti", 0.1141, 0.9542, 0.2792], ["Ti", 0.4358, 0.6125, 0.8325], ["Ti", 0.7173, 0.6627, 0.5358], ["O", 0.3928, 0.4541, 0.5011], ["O", 0.455, 0.2862, 0.3389], ["Mg", 0.0905, 0.3811, 0.2523], ["O", 0.4609, 0.0819, 0.1851], ["Ti", 0.8696, 0.1695, 0.9021], ["O", 0.7847, 0.1466, 0.4555], ["Ti", 0.5927, 0.309, 0.8782], ["Mg", 0.6143, 0.086, 0.0833], ["Ti", 0.2637, 0.3492, 0.4383], ["O", 0.5339, 0.0701, 0.4457], ["Ti", 0.974, 0.6531, 0.8625], ["O", 0.5977, 0.2673, 0.5438], ["O", 0.4125, 0.7915, 0.5674], ["O", 0.0093, 0.98, 0.1439], ["O", 0.5963, 0.6068, 0.4368], ["O", 0.3542, 0.5708, 0.9648], ["Ti", 0.7507, 0.2171, 0.6019], ["O", 0.6153, 0.6241, 0.9197], ["O", 0.6993, 0.9262, 0.09], ["Ti", 0.579, 0.0446, 0.8081], ["O", 0.7098, 0.0644, 0.6732], ["O", 0.0566, 0.3725, 0.7224], ["Ti", 0.4495, 0.7239, 0.2199], ["O", 0.7145, 0.3678, 0.7751], ["O", 0.0108, 0.6095, 0.6872], ["O", 0.7036, 0.8218, 0.5869], ["O", 0.9931, 0.6085, 0.0344], ["O", 0.0896, 0.8105, 0.3477], ["Mg", 0.009, 0.5589, 0.4866], ["Ti", 0.3557, 0.9901, 0.0662], ["O", 0.9281, 0.2845, 0.276], ["O", 0.2551, 0.4686, 0.2814], ["Mg", 0.9243, 0.8341, 0.4411], ["Mg", 0.3486, 0.2201, 0.203], ["O", 0.0246, 0.0472, 0.3894], ["Mg", 0.0969, 0.0392, 0.9824], ["Mg", 0.4475, 0.147, 0.6009], ["Ti", 0.9125, 0.6156, 0.1798], ["O", 0.8094, 0.4882, 0.1405], ["O", 0.0516, 0.1723, 0.586], ["O", 0.5683, 0.6377, 0.6852], ["O", 0.9566, 0.9293, 0.599], ["Mg", 0.526, 0.456, 0.3665], ["O", 0.2938, 0.2575, 0.5909], ["O", 0.8659, 0.5118, 0.8586], ["Ti", 0.2666, 0.8067, 0.4925], ["Mg", 0.3004, 0.9221, 0.7753], ["O", 0.0766, 0.1947, 0.8903], ["O", 0.7112, 0.1617, 0.2197], ["O", 0.3177, 0.5731, 0.7053], ["O", 0.6891, 0.1527, 0.9201], ["Mg", 0.3712, 0.3934, 0.6873], ["Mg", 0.8807, 0.887, 0.0347], ["O", 0.1904, 0.0569, 0.7162], ["Mg", 0.4189, 0.9857, 0.337], ["Mg", 0.2717, 0.7469, 0.9869], ["O", 0.3499, 0.7146, 0.3621], ["O", 0.4145, 0.7749, 0.8355], ["O", 0.1015, 0.4009, 0.461], ["O", 0.485, 0.0214, 0.9562], ["Ti", 0.8959, 0.4033, 0.7113], ["O", 0.0228, 0.5573, 0.2905], ["Ti", 0.6006, 0.2111, 0.3721], ["O", 0.6795, 0.3643, 0.3173], ["Ti", 0.1511, 0.2219, 0.7254], ["Mg", 0.5818, 0.8077, 0.9726], ["O", 0.2455, 0.1355, 0.0592], ["Ti", 0.782, 0.3163, 0.1934], ["O", 0.2101, 0.2453, 0.3191], ["O", 0.8709, 0.2735, 0.0302], ["O", 0.8635, 0.6716, 0.4507], ["Mg", 0.6288, 0.5343, 0.085], ["O", 0.2352, 0.9243, 0.9532], ["Mg", 0.6901, 0.9803, 0.5021], ["Mg", 0.8255, 0.9105, 0.7432], ["O", 0.189, 0.8284, 0.6542], ["Mg", 0.4368, 0.6182, 0.5377], ["O", 0.915, 0.0137, 0.9088], ["Mg", 0.5434, 0.8211, 0.6921], ["O", 0.2669, 0.6648, 0.1495], ["O", 0.2747, 0.9489, 0.2212], ["O", 0.6533, 0.8936, 0.8286], ["O", 0.6247, 0.7012, 0.1574], ["Ti", 0.1704, 0.667, 0.6873], ["O", 0.4779, 0.5413, 0.2011], ["O", 0.1083, 0.386, 0.065], ["Ti", 0.6743, 0.535, 0.7821], ["O", 0.4263, 0.8232, 0.0804], ["O", 0.51, 0.4494, 0.803], ["O", 0.6222, 0.3607, 0.0341], ["O", 0.3505, 0.3452, 0.073], ["Ti", 0.6971, 0.8376, 0.2293], ["O", 0.7856, 0.9231, 0.3529], ["O", 0.8732, 0.2287, 0.7473], ["Mg", 0.8643, 0.0785, 0.2982], ["O", 0.27, 0.3102, 0.8245], ["O", 0.4584, 0.992, 0.6993], ["Mg", 0.9402, 0.4323, 0.0054], ["O", 0.8608, 0.7682, 0.1797], ["O", 0.2456, 0.9686, 0.4629], ["O", 0.1731, 0.6524, 0.5083], ["Ti", 0.3259, 0.5018, 0.1323], ["O", 0.5374, 0.8519, 0.3013], ["Ti", 0.2119, 0.2837, 0.9816], ["Ti", 0.0953, 0.0161, 0.5695], ["O", 0.1423, 0.6961, 0.8593]]}, "run_times": ["r²SCAN and HSE06 on the channel's crystal in our DFT code (8 atoms): 26 s on 16 vCPUs (Intel Xeon).", "melt, quench and vibrations of the glass with PET-MAD, 6 runs (115 atoms): 2,374 to 3,459 s each on 4 vCPUs (AMD EPYC).", "r²SCAN relaxation of the glass in our DFT code, 6 runs (115 atoms): 113 to 442 s each on 16 vCPUs (AMD EPYC, Intel Xeon).", "levels of the glass in our DFT code, once with HSE06 and twice with dielectric-dependent PBE0, 6 runs (115 atoms): 313 to 863 s each on 16 vCPUs (AMD EPYC, Intel Xeon).", "melt and quench of the insulator on the channel with PET-MAD, 10 runs (229 atoms): 734 to 1,355 s each on 16 vCPUs (AMD EPYC, Intel Xeon).", "r²SCAN relaxation of the stack in our DFT code, 10 runs (229 atoms): 130 to 315 s each on 16 vCPUs (AMD EPYC, Intel Xeon)."]}